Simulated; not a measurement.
{"formula": "Ni2GeO4", "space_group": "Fd-3m", "property": "core-level binding energy in X-ray photoemission", "of": {"line": "O 1s"}, "method": {"name": "HSE06 without the valence electrons' spin–orbit coupling, with a core electron taken out of one atom in a supercell of 112 atoms, and the valence electrons relaxed (ΔSCF)", "program": "dft", "known_error": "In our tests without moments, this calculation in HSE06 missed 25 measured lines of B to Ti by 0.45 eV on average, mostly on the low side."}, "notes": ["The spins were started in the crystal's antiferromagnetic order, but without its U.", "Counted from the valence band's top, an energy tells as much of that top as of the atom's charge, and a spectrum that is counted from the Fermi level would lie higher.", "The energies are the calculation's own, with no measured line to set their scale. In the supercell, the DFT code's search for a lower state of the electrons was off. Satellites, vibrations and surfaces are left out.", "The remaining notes are on the crystal's structure and ground state.", "In our tests on oxides of divalent Mn or Ni, the gap in r²SCAN with a U was mostly too narrow, by up to 1.8 eV.", "r²SCAN+U can choose the wrong magnetic order, or give one to a crystal that really has none."], "caution": "The crystal's structure or ground state is in some doubt; see the notes after the results.", "structure": {"origin_choice": 2, "cell": {"a": 8.239}, "sites": [["Ni", "16c", 0, 0, 0], ["Ge", "8b", 0.375, 0.375, 0.375], ["O", "32e", 0.2503, 0.2503, 0.2503]], "relaxed_in": "r²SCAN+U (U = 2.4 eV on Ni)", "starting_structure": "a calculated one from the Materials Project"}, "values": {"binding_energy_from_the_valence_band_top_eV": 527.84, "counted_from": "the valence band's top"}, "ground_state": {"method": "r²SCAN+U", "program": "dft", "energy_above_hull_meV_per_atom": 0, "magnetic_order": "antiferromagnetic"}, "notes_on_the_results": {"notes": ["The same calculation in plain r²SCAN gives 529.69 eV. Part of that difference is the core's own, and alike in all of the element's crystals.", "The hole leaves the supercell charged. The DFT code adds 0.43 eV for its periodic images, with the electrons' permittivity of 4.6 to 4.7 that it gives in PBEsol+U.", "The remaining notes are on the crystal's structure and ground state.", "Learned potentials relaxed some other structures of this formula and put them higher, and DFT didn't calculate them, so one may still be lower."]}, "run_times": {"this_property": ["HSE06 single point (28 atoms, 16 k-points, spin-polarised): 38 s on 16 vCPUs (AMD EPYC).", "PBEsol+U DFPT permittivity and Born charges with their ground state (28 atoms, 64 k-points, 240-point k-mesh for the field's response in a reduced basis, spin-polarised): 8.9 min on 32 vCPUs (AMD EPYC).", "pydefect, image-charge correction: 2 s on 4 vCPUs (AMD EPYC).", "HSE06 ΔSCF core-level binding energy from a ground state and a core-hole run (112 atoms, 4 k-points, spin-polarised): 57 min on 32 vCPUs (AMD EPYC).", "r²SCAN+U single point (28 atoms, 16 k-points, spin-polarised): 15 s on 4 vCPUs (AMD EPYC).", "r²SCAN single point (28 atoms, 16 k-points, spin-polarised): 15 s on 4 vCPUs (AMD EPYC).", "r²SCAN ΔSCF core-level binding energy from a ground state and a core-hole run (112 atoms, 4 k-points, spin-polarised): 2.5 min on 16 vCPUs (AMD EPYC).", "Together these used 36 vCPU-hours."]}}